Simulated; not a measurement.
{"formula": "Y12In3Al", "space_group": "P4/mmm", "property": "a calculation that gave no result", "of": {"calculation": "magnetocrystalline anisotropy", "settings": {"functional": "r2SCAN", "self-consistent": false}}, "method": {"name": "magnetocrystalline anisotropy, for the crystal as relaxed in r²SCAN", "program": "dft"}, "notes": ["The remaining notes are on the crystal's structure and ground state.", "r²SCAN can give a metal moments that are too large, or that the real one lacks, and can choose the wrong order."], "structure": {"cell": {"a": 4.857, "c": 19.426}, "sites": [["Y", "1a", 0, 0, 0], ["Y", "1b", 0, 0, 0.5], ["Y", "2g", 0, 0, 0.2518], ["Y", "4i", 0, 0.5, 0.1259], ["Y", "4i", 0, 0.5, 0.3782], ["In", "1c", 0.5, 0.5, 0], ["In", "2h", 0.5, 0.5, 0.2515], ["Al", "1d", 0.5, 0.5, 0.5]], "relaxed_in": "r²SCAN", "starting_structure": "a calculated one from the Alexandria database"}, "ground_state": {"method": "r²SCAN", "program": "dft", "energy_above_hull_meV_per_atom": 43, "magnetic_order": "ferromagnetic"}, "notes_on_the_results": {"notes": ["The anisotropy is not settled, since the spins' response to spin–orbit coupling could not be solved."]}, "run_times": {"this_calculation": ["r²SCAN single point with force-theorem magnetic anisotropy, stopped by an error (16 atoms, 98 k-points, spin-polarised): 76 s on 16 vCPUs (AMD EPYC)."]}}